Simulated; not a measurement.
{"material": "amorphous Hf₀.₇Ga₀.₃O₁.₈₅ on InGaP₂", "family": "amorphous insulators on silicon, germanium and other cubic channels", "design": {"channel": "InGaP2", "host": "Hf", "guest": "Ga", "share": 0.3, "nitrogen": 0}, "what": "one periodic stack of amorphous Hf₀.₇Ga₀.₃O₁.₈₅ and InGaP₂(001), with two interfaces", "formula": "Ga38Hf33In24O99P40", "method": "A stack is periodic, with two abrupt interfaces on InGaP₂(001), and has no native oxide, interlayer, hydrogen or fixed charge. Both of the channel's faces end in Ga and In. The insulator has just enough extra anions to take the electrons of the faces' cut bonds. The channel is an unstrained, ordered cell of eight atoms, and not a random alloy. The insulator was melted and quenched between the faces by the learned potential PET-MAD, with every mass set to 25 u, under restraints that keep the channel whole, its back bonds free of anions, the anions apart and the film unpolarised. Then r²SCAN relaxed it for up to about eight steps at one k-point, with the channel's inner planes held, and lined up the two sides by the potentials at their atoms. The insulator's edges are medians over 6 cells of the glass alone, which PET-MAD quenched and r²SCAN relaxed. They are from PBE0 with 1/ε∞ of exact exchange, in one snapshot of PET-MAD's zero-point and 300 K vibrations. The channel's edges are HSE06's at r²SCAN's lattice, with the valence edge raised as spin–orbit coupling raises r²SCAN's. The code is our DFT code, but for the channel's lattice and spin–orbit shift and the glass's ε∞, which are VASP's.", "check_against_measurements": {"summary": "This method failed its check, against internal photoemission from one group on 12 channels and photoemission from seven groups on silicon. Between channels, a change in the insulator's conduction edge over the channel's valence edge was 0.68 eV off (root mean square), where 0.5 was allowed and predicting no change gives 0.70. A change of insulator was 0.69 eV off for electrons, against 0.64, and 0.87 for holes, against 0.92. Without silica, both were about twice as far off as predicting no change. Against internal photoemission, the conduction edges of insulators other than silica lay 0.5 eV too low on silicon, on average, and 0.5 eV too high on germanium. Barriers for holes were 0.7 eV too high on average, and Al₂O₃'s and HfO₂'s on silicon 0.9 to 2.3 eV too high. Nine of the alloy channels weren't compared, SiGe among them. The channel's gap, which the barrier for electrons subtracts, is unchecked, as are the density, the permittivity and the bonds.", "properties": {}}, "caveats": ["The potential feels no long-range field, and it sets where the ions near the interface end up, and so the interface's dipole. Melting eight pairs again in r²SCAN moved their mean barriers by up to 0.7 eV, and the standard errors leave that out.", "A stack has a gap if r²SCAN gives it over 0.3 eV at its one k-point. The others are averaged in, and the mean is unsound if they are the majority.", "By our own rule, a cell is partly crystallised if its cations' strongest Bragg peak is over half a perfect crystal's. Glassy ones have 0.15 to 0.4 of it, and some lie between.", "The hybrid's gaps of these glasses can miss those of real films by about 2 eV either way. Silica's is 9.9 eV against a measured 8.9 (Afanas'ev and Stesmans, 2000)."], "this_stack": {"electron_barrier_ev": 1.55, "hole_barrier_ev": 2.677, "r2scan_gap_at_one_k_point_ev": 1.557}, "mean_of_all_stacks": {"electron_barrier_ev": 1.644, "hole_barrier_ev": 2.582, "percent_with_a_gap": 100.0}, "partly_crystallised": false, "strongest_bragg_peak_of_the_cations": 0.34, "mean_atom_of_the_channel_faces": {"bonds_to_insulator_anions": 2.25, "bonds_to_insulator_cations": 0.25, "bonds_along_the_face": 0.0, "share_with_under_four_bonds": 0.0}, "largest_force_left_ev_angstrom": 0.168, "quench_ps": 13.8, "structure_from_learned_potential": {"lattice_angstrom": [[11.355, 0.0, 0.0], [0.0, 11.355, 0.0], [0.0, 0.0, 31.579]], "sites_fractional": [["Ga", 0.9931, 0.0057, 0.4404], ["In", 0.239, 0.241, 0.4629], ["Ga", 0.9861, 0.4714, 0.4369], ["In", 0.2877, 0.7997, 0.4543], ["Ga", 0.5182, 0.0095, 0.4331], ["In", 0.7374, 0.2545, 0.463], ["Ga", 0.4494, 0.4884, 0.4532], ["In", 0.7849, 0.7737, 0.4552], ["P", 0.1215, 0.3548, 0.4031], ["P", 0.3774, 0.1365, 0.4057], ["P", 0.1162, 0.87, 0.4051], ["P", 0.3793, 0.6379, 0.4074], ["P", 0.5961, 0.3716, 0.4121], ["P", 0.8699, 0.1394, 0.4063], ["P", 0.6334, 0.8647, 0.401], ["P", 0.8866, 0.6305, 0.4036], ["Ga", 0.9955, 0.2464, 0.3589], ["In", 0.2485, 0.0017, 0.3602], ["Ga", 0.0022, 0.7485, 0.3586], ["In", 0.2486, 0.5009, 0.3614], ["Ga", 0.4981, 0.2531, 0.3606], ["In", 0.7547, 0.0046, 0.3584], ["Ga", 0.5035, 0.7488, 0.3594], ["In", 0.74, 0.497, 0.3637], ["P", 0.1144, 0.125, 0.3146], ["P", 0.3856, 0.375, 0.3146], ["P", 0.1144, 0.625, 0.3146], ["P", 0.3856, 0.875, 0.3146], ["P", 0.6144, 0.125, 0.3146], ["P", 0.8856, 0.375, 0.3146], ["P", 0.6144, 0.625, 0.3146], ["P", 0.8856, 0.875, 0.3146], ["Ga", 0.0, 0.0, 0.2697], ["In", 0.25, 0.25, 0.2697], ["Ga", 0.0, 0.5, 0.2697], ["In", 0.25, 0.75, 0.2697], ["Ga", 0.5, 0.0, 0.2697], ["In", 0.75, 0.25, 0.2697], ["Ga", 0.5, 0.5, 0.2697], ["In", 0.75, 0.75, 0.2697], ["P", 0.1144, 0.375, 0.2247], ["P", 0.3856, 0.125, 0.2247], ["P", 0.1144, 0.875, 0.2247], ["P", 0.3856, 0.625, 0.2247], ["P", 0.6144, 0.375, 0.2247], ["P", 0.8856, 0.125, 0.2247], ["P", 0.6144, 0.875, 0.2247], ["P", 0.8856, 0.625, 0.2247], ["Ga", 0.0, 0.25, 0.1798], ["In", 0.25, 0.0, 0.1798], ["Ga", 0.0, 0.75, 0.1798], ["In", 0.25, 0.5, 0.1798], ["Ga", 0.5, 0.25, 0.1798], ["In", 0.75, 0.0, 0.1798], ["Ga", 0.5, 0.75, 0.1798], ["In", 0.75, 0.5, 0.1798], ["P", 0.1144, 0.125, 0.1348], ["P", 0.3856, 0.375, 0.1348], ["P", 0.1144, 0.625, 0.1348], ["P", 0.3856, 0.875, 0.1348], ["P", 0.6144, 0.125, 0.1348], ["P", 0.8856, 0.375, 0.1348], ["P", 0.6144, 0.625, 0.1348], ["P", 0.8856, 0.875, 0.1348], ["Ga", 0.9988, 0.0039, 0.0888], ["In", 0.2486, 0.2499, 0.0887], ["Ga", 0.0053, 0.4929, 0.0884], ["In", 0.2459, 0.7502, 0.0909], ["Ga", 0.5024, 0.9973, 0.0901], ["In", 0.7509, 0.2576, 0.0854], ["Ga", 0.5067, 0.5029, 0.0885], ["In", 0.7433, 0.7524, 0.0874], ["P", 0.125, 0.3739, 0.0375], ["P", 0.3921, 0.1255, 0.0469], ["P", 0.1137, 0.8768, 0.0457], ["P", 0.3871, 0.6333, 0.0476], ["P", 0.628, 0.3956, 0.0374], ["P", 0.8969, 0.131, 0.0387], ["P", 0.6006, 0.8711, 0.0408], ["P", 0.8873, 0.6196, 0.0473], ["Ga", 0.0478, 0.2193, 0.9905], ["In", 0.2749, 0.9789, 0.005], ["Ga", 0.9829, 0.762, 0.0048], ["In", 0.2962, 0.4882, 0.9991], ["Ga", 0.4997, 0.2616, 0.0024], ["In", 0.733, 0.0168, 0.0046], ["Ga", 0.4636, 0.7492, 0.9869], ["In", 0.7927, 0.5142, 0.986], ["O", 0.8404, 0.8226, 0.8837], ["Ga", 0.9245, 0.7034, 0.6004], ["Hf", 0.4798, 0.6656, 0.6426], ["Hf", 0.5482, 0.9649, 0.5213], ["O", 0.3545, 0.0526, 0.9023], ["O", 0.4675, 0.1139, 0.7019], ["O", 0.207, 0.7727, 0.7865], ["Hf", 0.3207, 0.0064, 0.6891], ["Hf", 0.8818, 0.5045, 0.5241], ["O", 0.6988, 0.2444, 0.7965], ["O", 0.5301, 0.5318, 0.5018], ["O", 0.6179, 0.2872, 0.6999], ["O", 0.2658, 0.6636, 0.5147], ["O", 0.4415, 0.907, 0.4713], ["Hf", 0.621, 0.6681, 0.7961], ["Hf", 0.3453, 0.7377, 0.7389], ["Ga", 0.1986, 0.5157, 0.5098], ["O", 0.8528, 0.8439, 0.9845], ["O", 0.1673, 0.1019, 0.9743], ["Ga", 0.1547, 0.0325, 0.5195], ["O", 0.7785, 0.455, 0.6913], ["O", 0.4897, 0.7896, 0.5476], ["Hf", 0.3819, 0.4278, 0.7917], ["O", 0.1552, 0.9497, 0.6713], ["O", 0.8338, 0.6273, 0.6403], ["O", 0.6928, 0.622, 0.7371], ["Hf", 0.3579, 0.4096, 0.9062], ["O", 0.6931, 0.8527, 0.5094], ["Hf", 0.5931, 0.4688, 0.7176], ["Hf", 0.1415, 0.9223, 0.8274], ["O", 0.4176, 0.3859, 0.7252], ["Hf", 0.0558, 0.701, 0.7612], ["O", 0.8964, 0.9189, 0.4786], ["Ga", 0.8115, 0.2658, 0.562], ["O", 0.3136, 0.493, 0.8495], ["Hf", 0.8423, 0.966, 0.5395], ["Ga", 0.6296, 0.3165, 0.8459], ["O", 0.715, 0.6349, 0.9449], ["O", 0.2658, 0.362, 0.6343], ["O", 0.7123, 0.9899, 0.9378], ["O", 0.6007, 0.1552, 0.9786], ["O", 0.4494, 0.3037, 0.545], ["O", 0.3662, 0.8236, 0.6703], ["O", 0.4305, 0.0332, 0.5599], ["Ga", 0.9336, 0.4243, 0.7086], ["O", 0.4849, 0.2655, 0.6263], ["O", 0.0708, 0.5508, 0.7912], ["Hf", 0.8987, 0.3345, 0.8959], ["O", 0.807, 0.8026, 0.5779], ["O", 0.5948, 0.5282, 0.6559], ["O", 0.7075, 0.5417, 0.5746], ["Hf", 0.3115, 0.7906, 0.5547], ["O", 0.9423, 0.3627, 0.5655], ["Hf", 0.2842, 0.6731, 0.839], ["Hf", 0.8228, 0.6785, 0.7011], ["O", 0.3895, 0.3434, 0.9684], ["Ga", 0.6278, 0.1246, 0.7187], ["O", 0.8316, 0.1373, 0.5296], ["O", 0.9208, 0.8031, 0.7332], ["Hf", 0.1824, 0.1335, 0.9124], ["O", 0.5774, 0.187, 0.8808], ["O", 0.2575, 0.1655, 0.7172], ["Ga", 0.2475, 0.1596, 0.7757], ["O", 0.4467, 0.6036, 0.9586], ["O", 0.0462, 0.522, 0.4896], ["O", 0.8778, 0.9925, 0.6135], ["Ga", 0.3066, 0.4916, 0.6006], ["O", 0.0464, 0.6845, 0.9606], ["O", 0.6058, 0.0847, 0.4775], ["O", 0.6517, 0.6436, 0.8542], ["O", 0.6132, 0.9923, 0.7558], ["O", 0.9521, 0.3339, 0.7572], ["O", 0.3514, 0.9229, 0.7459], ["Hf", 0.5647, 0.6134, 0.909], ["O", 0.745, 0.8506, 0.6877], ["O", 0.1807, 0.7051, 0.7096], ["O", 0.4583, 0.6304, 0.7042], ["O", 0.6631, 0.0773, 0.657], ["O", 0.1428, 0.6759, 0.8732], ["O", 0.2135, 0.8826, 0.5959], ["Hf", 0.7178, 0.9271, 0.629], ["O", 0.0224, 0.796, 0.631], ["O", 0.8667, 0.4018, 0.4683], ["O", 0.0766, 0.165, 0.6114], ["O", 0.1359, 0.0531, 0.7882], ["Ga", 0.8561, 0.8627, 0.8307], ["O", 0.3299, 0.5947, 0.7785], ["O", 0.1045, 0.0146, 0.8787], ["O", 0.7595, 0.3897, 0.8646], ["Hf", 0.5628, 0.431, 0.549], ["O", 0.2384, 0.8947, 0.5111], ["O", 0.291, 0.2585, 0.8836], ["O", 0.7127, 0.3481, 0.5246], ["O", 0.5321, 0.9428, 0.853], ["Hf", 0.0558, 0.9911, 0.6154], ["O", 0.0414, 0.4415, 0.8692], ["Hf", 0.0821, 0.3363, 0.6084], ["Hf", 0.7878, 0.9308, 0.7463], ["Ga", 0.6693, 0.1438, 0.926], ["Ga", 0.4217, 0.164, 0.8618], ["O", 0.4825, 0.7719, 0.7841], ["Hf", 0.0645, 0.3869, 0.81], ["Hf", 0.854, 0.1905, 0.7868], ["O", 0.2245, 0.3192, 0.7905], ["O", 0.3616, 0.864, 0.9632], ["Hf", 0.7504, 0.8174, 0.9347], ["O", 0.1901, 0.4475, 0.5638], ["O", 0.3025, 0.4238, 0.476], ["O", 0.7977, 0.1062, 0.7294], ["O", 0.0026, 0.815, 0.8117], ["O", 0.237, 0.1717, 0.5322], ["O", 0.4611, 0.5338, 0.5919], ["O", 0.8075, 0.2195, 0.9272], ["Hf", 0.3673, 0.18, 0.5791], ["O", 0.2229, 0.4949, 0.9367], ["O", 0.4714, 0.3135, 0.8278], ["Hf", 0.3782, 0.2632, 0.6804], ["O", 0.3794, 0.1025, 0.8072], ["O", 0.7356, 0.3204, 0.6118], ["O", 0.5529, 0.5004, 0.7806], ["O", 0.8554, 0.0098, 0.8015], ["O", 0.742, 0.8061, 0.7918], ["O", 0.1083, 0.0938, 0.4685], ["O", 0.7747, 0.6413, 0.5059], ["O", 0.0268, 0.9796, 0.5513], ["Hf", 0.6635, 0.7161, 0.5525], ["Hf", 0.1903, 0.7786, 0.6515], ["O", 0.0503, 0.2478, 0.9315], ["O", 0.5252, 0.4453, 0.8971], ["O", 0.3033, 0.8682, 0.8476], ["O", 0.2946, 0.6611, 0.6142], ["O", 0.6721, 0.9909, 0.5705], ["O", 0.4211, 0.7018, 0.8781], ["O", 0.5648, 0.7997, 0.9319], ["Hf", 0.4763, 0.9529, 0.7945], ["Ga", 0.6338, 0.2323, 0.6437], ["Hf", 0.4236, 0.8816, 0.8981], ["O", 0.9568, 0.2524, 0.8347], ["Hf", 0.0733, 0.569, 0.9168], ["O", 0.9631, 0.5847, 0.7194], ["O", 0.9187, 0.4702, 0.9391], ["O", 0.6073, 0.7672, 0.619], ["Ga", 0.7427, 0.4882, 0.6321], ["O", 0.9782, 0.6049, 0.5621], ["O", 0.3171, 0.1176, 0.6378], ["O", 0.0084, 0.3879, 0.6591]]}, "structure_after_r2scan": {"lattice_angstrom": [[11.355, 0.0, 0.0], [0.0, 11.355, 0.0], [0.0, 0.0, 31.579]], "sites_fractional": [["Ga", 0.9981, 0.0162, 0.4457], ["In", 0.2303, 0.2526, 0.4538], ["Ga", 0.9904, 0.4809, 0.4374], ["In", 0.2724, 0.796, 0.453], ["Ga", 0.5071, 0.0006, 0.4378], ["In", 0.7409, 0.27, 0.4599], ["Ga", 0.4461, 0.4884, 0.4539], ["In", 0.7911, 0.7748, 0.4577], ["P", 0.1158, 0.3646, 0.3989], ["P", 0.3772, 0.134, 0.4066], ["P", 0.1114, 0.8784, 0.4057], ["P", 0.38, 0.6398, 0.4075], ["P", 0.5925, 0.3747, 0.4111], ["P", 0.8708, 0.1403, 0.4079], ["P", 0.6293, 0.8634, 0.4042], ["P", 0.8881, 0.6356, 0.4041], ["Ga", 0.9926, 0.2448, 0.358], ["In", 0.249, 0.0014, 0.3597], ["Ga", 0.0024, 0.752, 0.3583], ["In", 0.254, 0.5063, 0.3601], ["Ga", 0.4987, 0.2513, 0.3601], ["In", 0.7517, 0.0019, 0.3602], ["Ga", 0.5046, 0.7493, 0.3596], ["In", 0.7415, 0.4989, 0.3637], ["P", 0.1144, 0.125, 0.3146], ["P", 0.3856, 0.375, 0.3146], ["P", 0.1144, 0.625, 0.3146], ["P", 0.3856, 0.875, 0.3146], ["P", 0.6144, 0.125, 0.3146], ["P", 0.8856, 0.375, 0.3146], ["P", 0.6144, 0.625, 0.3146], ["P", 0.8856, 0.875, 0.3146], ["Ga", 0.0, 0.0, 0.2697], ["In", 0.25, 0.25, 0.2697], ["Ga", 0.0, 0.5, 0.2697], ["In", 0.25, 0.75, 0.2697], ["Ga", 0.5, 0.0, 0.2697], ["In", 0.75, 0.25, 0.2697], ["Ga", 0.5, 0.5, 0.2697], ["In", 0.75, 0.75, 0.2697], ["P", 0.1144, 0.375, 0.2247], ["P", 0.3856, 0.125, 0.2247], ["P", 0.1144, 0.875, 0.2247], ["P", 0.3856, 0.625, 0.2247], ["P", 0.6144, 0.375, 0.2247], ["P", 0.8856, 0.125, 0.2247], ["P", 0.6144, 0.875, 0.2247], ["P", 0.8856, 0.625, 0.2247], ["Ga", 0.0, 0.25, 0.1798], ["In", 0.25, 0.0, 0.1798], ["Ga", 0.0, 0.75, 0.1798], ["In", 0.25, 0.5, 0.1798], ["Ga", 0.5, 0.25, 0.1798], ["In", 0.75, 0.0, 0.1798], ["Ga", 0.5, 0.75, 0.1798], ["In", 0.75, 0.5, 0.1798], ["P", 0.1144, 0.125, 0.1348], ["P", 0.3856, 0.375, 0.1348], ["P", 0.1144, 0.625, 0.1348], ["P", 0.3856, 0.875, 0.1348], ["P", 0.6144, 0.125, 0.1348], ["P", 0.8856, 0.375, 0.1348], ["P", 0.6144, 0.625, 0.1348], ["P", 0.8856, 0.875, 0.1348], ["Ga", 0.0007, 0.0023, 0.0887], ["In", 0.2476, 0.2506, 0.0881], ["Ga", 0.0096, 0.4886, 0.0876], ["In", 0.2414, 0.754, 0.0924], ["Ga", 0.5041, 0.9954, 0.0905], ["In", 0.7515, 0.2558, 0.0854], ["Ga", 0.5085, 0.4983, 0.0895], ["In", 0.7497, 0.7459, 0.0879], ["P", 0.1301, 0.3751, 0.0354], ["P", 0.3935, 0.1234, 0.0483], ["P", 0.1161, 0.8765, 0.0448], ["P", 0.3744, 0.6196, 0.053], ["P", 0.6288, 0.3933, 0.0375], ["P", 0.8985, 0.1294, 0.0401], ["P", 0.6049, 0.8646, 0.0427], ["P", 0.8916, 0.6144, 0.0471], ["Ga", 0.0491, 0.2164, 0.9916], ["In", 0.2815, 0.9776, 0.0048], ["Ga", 0.9909, 0.7531, 0.0044], ["In", 0.315, 0.4833, 0.9945], ["Ga", 0.5028, 0.2534, 0.0033], ["In", 0.7428, 0.0064, 0.0058], ["Ga", 0.4643, 0.7397, 0.0018], ["In", 0.7972, 0.5072, 0.9857], ["O", 0.8532, 0.8106, 0.8849], ["Ga", 0.9278, 0.6966, 0.6025], ["Hf", 0.4792, 0.6473, 0.6477], ["Hf", 0.5609, 0.9606, 0.5243], ["O", 0.3458, 0.0298, 0.9138], ["O", 0.4637, 0.1062, 0.7079], ["O", 0.2104, 0.758, 0.7903], ["Hf", 0.3228, 0.9881, 0.6927], ["Hf", 0.886, 0.4996, 0.525], ["O", 0.6969, 0.2249, 0.8019], ["O", 0.529, 0.5154, 0.5027], ["O", 0.6334, 0.2735, 0.7051], ["O", 0.271, 0.6771, 0.5109], ["O", 0.4314, 0.8959, 0.4772], ["Hf", 0.6218, 0.6531, 0.7978], ["Hf", 0.3482, 0.7251, 0.7416], ["Ga", 0.2038, 0.5251, 0.512], ["O", 0.8605, 0.8379, 0.986], ["O", 0.1665, 0.099, 0.9771], ["Ga", 0.1426, 0.048, 0.5271], ["O", 0.7865, 0.4447, 0.6907], ["O", 0.5091, 0.7816, 0.5445], ["Hf", 0.3831, 0.4147, 0.7924], ["O", 0.1622, 0.9322, 0.6714], ["O", 0.8341, 0.6198, 0.6413], ["O", 0.7063, 0.5988, 0.7422], ["Hf", 0.3706, 0.3834, 0.9007], ["O", 0.7074, 0.853, 0.512], ["Hf", 0.5994, 0.4543, 0.7202], ["Hf", 0.1446, 0.9036, 0.8313], ["O", 0.4208, 0.3708, 0.7259], ["Hf", 0.0586, 0.6893, 0.7624], ["O", 0.908, 0.9214, 0.483], ["Ga", 0.8114, 0.2607, 0.564], ["O", 0.3121, 0.4811, 0.8498], ["Hf", 0.8478, 0.9564, 0.5436], ["Ga", 0.6279, 0.3059, 0.8492], ["O", 0.7237, 0.6343, 0.9465], ["O", 0.2678, 0.3301, 0.6315], ["O", 0.7305, 0.9904, 0.9388], ["O", 0.604, 0.1416, 0.9829], ["O", 0.4618, 0.2798, 0.5493], ["O", 0.371, 0.8073, 0.6762], ["O", 0.4156, 0.0079, 0.5586], ["Ga", 0.942, 0.4129, 0.7076], ["O", 0.4846, 0.2505, 0.633], ["O", 0.0715, 0.5381, 0.792], ["Hf", 0.8999, 0.3292, 0.8969], ["O", 0.8083, 0.7973, 0.5819], ["O", 0.5968, 0.513, 0.6585], ["O", 0.7082, 0.5309, 0.5756], ["Hf", 0.332, 0.8237, 0.5433], ["O", 0.9429, 0.3565, 0.5664], ["Hf", 0.2902, 0.6606, 0.8408], ["Hf", 0.8247, 0.6629, 0.703], ["O", 0.396, 0.3306, 0.9673], ["Ga", 0.624, 0.1111, 0.7226], ["O", 0.8382, 0.1252, 0.5375], ["O", 0.918, 0.7891, 0.7353], ["Hf", 0.1772, 0.119, 0.9142], ["O", 0.5706, 0.1864, 0.8882], ["O", 0.2514, 0.147, 0.7201], ["Ga", 0.2488, 0.1455, 0.7793], ["O", 0.4712, 0.6072, 0.9682], ["O", 0.0512, 0.5213, 0.4909], ["O", 0.8698, 0.976, 0.6263], ["Ga", 0.3106, 0.4728, 0.6045], ["O", 0.0625, 0.6708, 0.9625], ["O", 0.5992, 0.0766, 0.4795], ["O", 0.6481, 0.6299, 0.8555], ["O", 0.609, 0.9782, 0.7601], ["O", 0.9513, 0.3216, 0.7572], ["O", 0.3513, 0.9103, 0.7506], ["Hf", 0.569, 0.6113, 0.9133], ["O", 0.7358, 0.832, 0.6918], ["O", 0.1838, 0.6996, 0.7138], ["O", 0.4755, 0.6221, 0.7107], ["O", 0.6534, 0.0621, 0.661], ["O", 0.1473, 0.6695, 0.8742], ["O", 0.2581, 0.8243, 0.5973], ["Hf", 0.7075, 0.9108, 0.6336], ["O", 0.0323, 0.7841, 0.6318], ["O", 0.8713, 0.4062, 0.4675], ["O", 0.0522, 0.1569, 0.6239], ["O", 0.1392, 0.0389, 0.7941], ["Ga", 0.8598, 0.851, 0.8317], ["O", 0.3321, 0.5798, 0.7797], ["O", 0.1046, 0.9911, 0.8833], ["O", 0.7591, 0.381, 0.8657], ["Hf", 0.5638, 0.4181, 0.5503], ["O", 0.2171, 0.9142, 0.5087], ["O", 0.2951, 0.2281, 0.8839], ["O", 0.7178, 0.3401, 0.5242], ["O", 0.5166, 0.9628, 0.8598], ["Hf", 0.0401, 0.9854, 0.6255], ["O", 0.045, 0.4313, 0.8696], ["Hf", 0.0869, 0.3183, 0.6076], ["Hf", 0.7835, 0.9165, 0.7485], ["Ga", 0.6741, 0.1418, 0.9304], ["Ga", 0.427, 0.119, 0.8698], ["O", 0.4797, 0.7576, 0.7917], ["Hf", 0.0636, 0.3748, 0.8101], ["Hf", 0.8523, 0.1774, 0.7882], ["O", 0.224, 0.3068, 0.7914], ["O", 0.3731, 0.8483, 0.9699], ["Hf", 0.7596, 0.8148, 0.9347], ["O", 0.1946, 0.4525, 0.5651], ["O", 0.3, 0.424, 0.4767], ["O", 0.7949, 0.0901, 0.7319], ["O", 0.0046, 0.8015, 0.8126], ["O", 0.2122, 0.1714, 0.5561], ["O", 0.4627, 0.5203, 0.5926], ["O", 0.804, 0.2309, 0.9341], ["Hf", 0.3703, 0.1629, 0.5842], ["O", 0.2398, 0.4811, 0.9329], ["O", 0.4694, 0.3211, 0.836], ["Hf", 0.3685, 0.2473, 0.6836], ["O", 0.3828, 0.0962, 0.8102], ["O", 0.7288, 0.3108, 0.6127], ["O", 0.5541, 0.4847, 0.7822], ["O", 0.8571, 0.9979, 0.8032], ["O", 0.739, 0.7954, 0.7953], ["O", 0.102, 0.1188, 0.4762], ["O", 0.7772, 0.6367, 0.507], ["O", 0.0284, 0.9725, 0.5615], ["Hf", 0.6688, 0.7072, 0.5544], ["Hf", 0.1995, 0.7554, 0.652], ["O", 0.0473, 0.237, 0.9318], ["O", 0.5305, 0.4442, 0.9044], ["O", 0.3122, 0.8596, 0.8492], ["O", 0.2982, 0.6052, 0.6391], ["O", 0.671, 0.985, 0.5749], ["O", 0.4148, 0.688, 0.8858], ["O", 0.5808, 0.803, 0.9248], ["Hf", 0.471, 0.9398, 0.7992], ["Ga", 0.636, 0.2211, 0.6482], ["Hf", 0.4234, 0.8639, 0.9048], ["O", 0.9539, 0.2423, 0.836], ["Hf", 0.0851, 0.5567, 0.9173], ["O", 0.969, 0.5732, 0.7196], ["O", 0.9256, 0.4658, 0.9394], ["O", 0.6025, 0.7537, 0.6207], ["Ga", 0.7439, 0.4788, 0.6328], ["O", 0.9773, 0.6015, 0.5626], ["O", 0.3246, 0.0933, 0.6411], ["O", 0.0228, 0.3863, 0.6581]]}, "definitions": "The barrier for holes is the channel's valence edge less the insulator's, and that for electrons is the insulator's conduction edge less the channel's. By our own rule, the glass's valence edge passes over one filled level for every 20 anions, which in oxides usually puts it 0.2 to 0.7 eV under the highest, and with nitrogen can put it further. Its conduction edge passes over up to as many empty levels that are spread over fewer than ten atoms.", "run_times": ["r²SCAN and HSE06 on the channel's crystal in our DFT code (8 atoms): 85 s on 16 vCPUs (Intel Xeon).", "melt, quench and vibrations of the glass with PET-MAD, 6 runs (114 atoms): 1,248 to 3,515 s each on 4 vCPUs (AMD EPYC, Intel Xeon).", "r²SCAN relaxation of the glass in our DFT code, 6 runs (114 atoms): 141 to 385 s each on 16 vCPUs (AMD EPYC).", "levels of the glass in our DFT code, once with HSE06 and twice with dielectric-dependent PBE0, 6 runs (114 atoms): 635 to 1,113 s each on 16 vCPUs (AMD EPYC, Intel Xeon).", "melt and quench of the insulator on the channel with PET-MAD, 10 runs (234 atoms): 685 to 1,443 s each on 16 vCPUs (AMD EPYC, Intel Xeon).", "r²SCAN relaxation of the stack in our DFT code, 10 runs (234 atoms): 207 to 886 s each on 16 vCPUs (AMD EPYC, Intel Xeon)."]}